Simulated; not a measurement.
{"formula": "BaTe2", "space_group": "I4/mcm", "property": "surface energy and band edges", "of": {"face": "(1 0 1)", "termination": "Te, with Ba at 0.64 Å beneath it as cut"}, "method": {"name": "r²SCAN+rVV10 on a slab", "program": "dft", "known_error": "In our r²SCAN tests on ten faces, ionisation energies were 0.8 eV too low on average and up to 1.7 (MgO and ZnO), and seven faces' affinities 0.4 eV off on average and up to 1.2; the surface energy is untested."}, "notes": ["The cut breaks 9.7 Ba–Te (3.58 Å) and 2.4 Te–Te (2.79 Å) bonds per nm², for the two new faces together.", "The slab is bare and stoichiometric. A learned potential (PET-OMat) chose its cut and starting positions, from which r²SCAN+rVV10 relaxed it, with its middle held. A reconstruction may have been missed.", "The values leave out spin–orbit coupling.", "The remaining notes are on the crystal's structure and ground state.", "Without spin–orbit coupling, a narrow gap in r²SCAN+rVV10 of a compound of Sb, Te, Hg or Tl can be too wide as well as too narrow."], "caution": "The crystal's structure or ground state is in some doubt; see the notes after the results.", "structure": {"cell": {"a": 7.204, "c": 8.925}, "sites": [["Ba", "4a", 0, 0, 0.25], ["Te", "8h", 0.1368, 0.6368, 0]], "relaxed_in": "r²SCAN+rVV10", "starting_structure": "a calculated one from the Materials Project", "slab": {"atoms": 48, "thickness_A": 22.4, "surface_cell": {"a": 6.77, "b": 12.23, "gamma": 85.8}}}, "values": {"surface_energy_J_per_m2": 0.53, "ionisation_energy_eV": 3.99, "electron_affinity_eV": 3.25, "gap_at_face_eV": 0.73, "tensile_surface_stress_averaged_over_directions_N_per_m": 0.4, "outer_atoms_move_out_from_slab_middle_A": {"Te": {"least": -0.31, "greatest": 0.06}}}, "ground_state": {"method": "r²SCAN+rVV10", "program": "dft", "energy_above_hull_meV_per_atom": 0, "magnetic_order": "none"}, "notes_on_the_results": {"notes": ["Relaxing forms new Te–Te bonds of 2.79 Å in place of severed ones, and doubles the face's cell.", "A calculation of the band edges in HSE06 failed.", "The remaining notes are on the crystal's structure and ground state.", "Learned potentials relaxed some other structures of this formula and put them higher, and DFT didn't calculate them, so one may still be lower."]}, "run_times": {"this_property": ["The learned potential PET-OMat, first guess at the structure, which DFT may not use (6 atoms): 9 s on 4 vCPUs (AMD EPYC).", "The learned potential PET-OMat, screening and relaxations of candidate slabs, 3 runs (at most 128 atoms): from 67 s (1 face) to 5.4 min (13 faces) on 16 vCPUs (AMD EPYC), summing to 8.7 min.", "r²SCAN+rVV10 relaxation in a fixed cell, 8 runs (cell with vacuum): from 35 s (30 atoms, 12 k-points, 4 steps) to 2.4 min (48 atoms, 9 k-points, 8 steps) on 16 vCPUs (AMD EPYC), summing to 9.5 min.", "r²SCAN+rVV10 single point, 15 runs: from 13 s (12 atoms, 90 k-points) to 90 s (48 atoms, 12 k-points, cell with vacuum) on 16 vCPUs (AMD EPYC), summing to 8.7 min.", "r²SCAN+rVV10 single point, 4 runs: from 17 s (6 atoms, 175 k-points) to 49 s (6 atoms, 832 k-points) on 4 vCPUs (AMD EPYC), summing to 1.9 min.", "r²SCAN+rVV10 single point with band energies, 4 runs (cell with vacuum): from 74 s (42 atoms, 15 k-points, bands at 17 k-points) to 3.8 min (48 atoms, 12 k-points, bands at 17 k-points) on 16 vCPUs (AMD EPYC), summing to 7.7 min.", "r²SCAN+rVV10 single point with band energies, 2 runs (6 atoms, bands at 1 k-point): 7 s (75 k-points) and 9 s (5×5×5 k-mesh) on 4 vCPUs (AMD EPYC).", "HSE06 single point with band energies (6 atoms, 75 k-points, bands at 5 k-points): 26 s on 16 vCPUs (AMD EPYC).", "HSE06 single point, 3 runs (cell with vacuum): from 45 min (36 atoms, 4 k-points) to 1.8 h (30 atoms, 6 k-points) on 16 vCPUs (AMD EPYC), summing to 3.9 h.", "HSE06 single point, unfinished (36 atoms, 6 k-points, cell with vacuum): 5.0 h on 16 vCPUs (AMD EPYC).", "Together these used 153 vCPU-hours.", "These runs were for 5 cuts of its faces together."]}}